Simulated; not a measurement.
{"formula": "Li4Y3AsS8", "space_group": "R-3m", "property": "effective masses", "method": {"name": "r²SCAN without spin–orbit coupling or phonons, as the bare bands' conductivity masses, averaged over each edge's carriers at 300 K", "program": "The DFT code and BoltzTraP2 26.3.1", "known_error": "In our tests against HSE06 with spin–orbit coupling, r²SCAN's mean masses were 8% off for the electrons of 12 semiconductors and 13% off for the holes of nine, which were mostly too light."}, "notes": ["A carrier's mass is the harmonic mean over directions.", "The distance to the next band is the least at one k-point, among the states within 0.1 eV of the edge.", "The calculated cell is nearly 4 copies of a smaller one. That folds the bands, so the next band can be the same one, brought from another wavevector.", "The remaining notes are on the crystal's structure and ground state.", "The gap in r²SCAN is typically 20 to 30% too narrow, by our tests."], "values": {"electron_mass_mₑ": 0.51, "electron_masses_by_direction_mₑ": {"in the ab plane": 0.45, "along c": 0.7}, "electron_density_of_states_mass_mₑ": 1.3, "effective_density_of_conduction_states_at_300_K_per_cm3": 3.8e+19, "distance_to_the_next_conduction_band_eV": 0.49, "hole_mass_mₑ": 0.7, "hole_masses_by_direction_mₑ": {"in the ab plane": 0.58, "along c": 1.1}, "hole_density_of_states_mass_mₑ": 2.1, "effective_density_of_valence_states_at_300_K_per_cm3": 7.8e+19, "distance_to_the_next_valence_band_eV": 0.63}, "structure": {"cell": {"a": 7.716, "c": 18.445}, "sites": [["Li", "3a", 0, 0, 0], ["Li", "9e", 0.5, 0, 0], ["Y", "9d", 0.5, 0, 0.5], ["As", "3b", 0, 0, 0.5], ["S", "6c", 0, 0, 0.2504], ["S", "18h", 0.1604, 0.8396, 0.582]], "relaxed_in": "r²SCAN", "starting_structure": "a calculated one from the Alexandria database"}, "ground_state": {"method": "r²SCAN", "program": "dft", "energy_above_hull_meV_per_atom": 39, "magnetic_order": "none"}, "run_times": {"this_property": ["r²SCAN single point with band energies (16 atoms, 3×3×3 k-mesh, bands at 31 k-points): 16 s on 4 vCPUs (Intel Xeon).", "r²SCAN single point with band energies, 4 runs (16 atoms, 3×3×3 k-mesh): from 10 s (bands at 168 k-points) to 37 s (bands at 320 k-points) on 16 vCPUs (Intel Xeon), summing to 82 s.", "BoltzTraP2, band interpolation and Boltzmann transport (16 atoms, 7 bands, 413 irreducible k-points): 9 s on 4 vCPUs (AMD EPYC).", "Together these used 24 vCPU-minutes."]}}